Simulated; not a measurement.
{"formula": "CePO4", "space_group": "P2_1/c", "property": "the elastic constants, and the bulk, shear and Young's moduli", "method": {"name": "small strains, starting from the crystal as relaxed in revPBE", "program": "our DFT code", "run_in": "revPBE", "as_run": ["Our DFT code strained the relaxed crystal, in revPBE."], "by_quantity": ["bulk modulus: revPBE, Hill's mean"], "in_general": "The cell is strained slightly along each independent direction, its atoms are relaxed, and the elastic constants are read from the stresses, in the ground state's own method and magnetic order. The moduli are Hill's means for a dense polycrystal at 0 K. They say how a perfect crystal gives at first, and nothing of when it yields or breaks. Our DFT code, VASP or ABINIT gives the forces and stresses, and our own scripts fit the constants to them. Outside our DFT code they also relax the atoms, and they correct VASP's stress for its cutoff.", "caveats": ["A shear can turn the partly filled f orbitals, and so soften the crystal far more here than it really does, or even make it seem unstable."]}, "notes": ["Our DFT code strained the relaxed crystal, in revPBE.", "A shear can turn the partly filled f orbitals, and so soften the crystal far more here than it really does, or even make it seem unstable."], "values": {"bulk_modulus_in_GPa": 90, "shear_modulus_in_GPa": 42, "Young's_modulus_in_GPa": 108}, "structure": {"cell": {"a": 6.542, "b": 7.171, "c": 8.331, "beta": 125.35}, "sites": [["Ce", "4e", 0.1928, 0.158, 0.2909], ["P", "4e", 0.3045, 0.6602, 0.1956], ["O", "4e", 0.1156, 0.6726, 0.6185], ["O", "4e", 0.1868, 0.505, 0.2493], ["O", "4e", 0.3371, 0.6, 0.0314], ["O", "4e", 0.4235, 0.2104, 0.1297]], "relaxed_in": "revPBE", "starting_structure": "a measured one from the Crystallography Open Database"}, "notes_on_the_results": {"notes": ["Elastic constants in GPa (atoms relaxed under strains of about 1%, x along a and y in the plane of a and b): C₁₁ = 208, C₁₂ = 67.5, C₁₃ = 67.6, C₂₂ = 147, C₂₃ = 61.0, C₃₃ = 109, C₄₄ = 41.9, C₅₅ = 43.8, C₆₆ = 41.1, C₁₅ = −1.5, C₂₅ = −13.1, C₃₅ = −12.6, C₄₆ = −7.2.", "A polycrystal, by Hill's mean: bulk modulus 90.3 GPa, shear modulus 41.7 GPa, Young's modulus 108 GPa, Poisson's ratio 0.30."]}, "run_times": {"this_calculation": ["Our DFT code, revPBE relaxation in a fixed cell for the elastic constants, 9 runs (24 atoms, 8×8×8 k-mesh, spin-polarised): from 4.1 min (3 steps) to 20 min (7 steps) on 16 vCPUs, summing to 1.9 h."]}}